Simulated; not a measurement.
{"material": "amorphous Hf₇₁Si₂₉ oxynitride with 43% N", "nominal_atomic_percent": {"Hf": 26.83, "N": 26.75, "O": 35.46, "Si": 10.96}, "how_its_cells_were_made": "The learned potential PET-MAD-S 1.6 cooled 6 melts of about 100 atoms (starting temperature 4200 to 4500 K) at 92 to 99 K/ps, with its pressure corrected to DFT's, to 45% of their starting temperature, and then to 300 K in a few ps. VASP, in r²SCAN+rVV10 without spin, then relaxed each glass's atoms and volume at 0 K. Springs kept the hot anions from pairing. So fast a quench leaves more disorder than a real glass has, and the composition may really crystallise or unmix.", "cells": 6, "density": {"method": "The volume that VASP's r²SCAN+rVV10 gave after the learned potential's quench.", "known_error": "It was 4% from the measured density (root mean square) in 45 oxide glasses and dense films.", "g_per_cm3": 8.03}, "thermal_conductivity": {"method": "Calculated by the harmonic theory of Allen and Feldman, in r²SCAN+rVV10 without spin, by our plane-wave PAW DFT code. That relaxed each cell's atoms again at its volume, to 0.003 eV/Å, and found its force constants by perturbation theory, at 500 eV and Γ. They were interpolated to 4×4×4 wavevectors, with the long-ranged forces of the Born charges. A mode's diffusivity sums its couplings to the others by the heat flux, and we gave that sum's delta function a Gaussian's standard deviation of 1.2 to 1.4 meV, which is four spacings of the lower half of the modes. The modes have Bose–Einstein statistics, and the structure is frozen at every temperature. Anharmonicity, the long free paths of sound waves, any electrons' heat and a film's interfaces are left out.", "known_error": "It usually reads low, and it failed its check on films. For about 55 bulk oxide glasses at room temperature, it gave a median 0.8 of the measured value, and 0.65 to 1.1 for eight in ten. About a quarter of those were measured as diffusivities, which we multiplied by our own heat capacities. For 19 oxide and nitride films the median was 0.8 too, but that range was 0.5 to 1.6, and it predicted the changes between one laboratory's films no better than assuming none. In–Zn and In–Ga–Zn oxides read 0.45 to 0.75, and no oxide of Hf or Zr could be checked. Other temperatures are nearly unchecked, and the cold values can be much lower still, as Si₃N₄'s was at 100 K.", "numerical_tests": "In tests on three to fourteen oxide cells each, other k-points, a higher cutoff or HSE06 moved the value at 300 K by under 2%. Twice the atoms moved Al₂O₃'s by 2%, and SiO₂'s by −1 ± 8%. VASP's force constants, with our own sum, agreed within 3% in two cells.", "at_300_k_w_per_m_k": 0.709, "its_standard_error_over_the_cells": 0.01, "by_cell_at_300_k_w_per_m_k": {"1": 0.719, "2": 0.733, "3": 0.654, "4": 0.719, "5": 0.686, "6": 0.743}, "thermal_diffusivity_at_300_k_mm2_per_s": 0.304, "by_temperature_w_per_m_k": {"100 K": 0.338, "150 K": 0.467, "200 K": 0.57, "250 K": 0.649, "300 K": 0.709, "400 K": 0.787, "500 K": 0.834, "600 K": 0.862}}, "minimum_thermal_conductivity": {"method": "Cahill and Pohl's formula, for comparison, with the speeds of sound from Voigt's averages of VASP's r²SCAN+rVV10 elastic constants. For those a learned potential proposed how the ions follow a strain.", "known_error": "For about 75 oxides and nitrides, the value at 300 K was a median 1.0 times the measured one, and 0.7 to 1.6 for eight in ten. Such cells' Young's moduli average about a fifth under the measured ones, so the speeds are probably a tenth low.", "longitudinal_and_transverse_speeds_km_per_s": [5.21, 2.75], "at_300_k_w_per_m_k": 0.98, "at_high_temperature_w_per_m_k": 1.1}, "thermodynamics": {"method": "Our harmonic sums over the same r²SCAN+rVV10 modes of our DFT code, at constant volume.", "known_error": "They weren't checked against measurements. They leave out anharmonicity, expansion, the glass transition and the configurational entropy.", "heat_capacity_j_per_g_k": {"100 K": 0.118, "150 K": 0.175, "200 K": 0.223, "250 K": 0.26, "300 K": 0.29, "400 K": 0.33, "500 K": 0.355, "600 K": 0.37}, "vibrational_entropy_at_300_k_j_per_k_and_mole_of_atoms": 18.2, "zero_point_energy_mev_per_atom": 79.2}, "vibrations": {"method": "Our sums over the same harmonic r²SCAN+rVV10 modes and Allen–Feldman diffusivities of our DFT code, with the cells pooled. A participation ratio is 1 where all atoms share a mode's energy equally.", "known_error": "They weren't checked against measurements. In four cells of various glasses, VASP's wavenumbers agreed within about 5 cm⁻¹ (root mean square). So small a cell describes the lowest band poorly, and overstates a localised mode's participation ratio.", "columns": ["per cent of the modes", "their mean diffusivity in mm²/s", "per cent of the conductivity at 300 K", "their mean participation ratio at Γ", "per cent of the infrared intensity at Γ, by the Born charges of every cell"], "by_wavenumber_per_cm": {"0 to 100": [9.0, 0.505, 21.1, 0.19, 0.7], "100 to 200": [17.7, 0.315, 25.2, 0.24, 3.3], "200 to 300": [12.4, 0.237, 12.3, 0.32, 11.5], "300 to 400": [12.2, 0.285, 13.0, 0.33, 15.0], "400 to 500": [11.8, 0.289, 11.0, 0.32, 15.3], "500 to 600": [11.2, 0.273, 8.3, 0.29, 15.7], "600 to 700": [7.4, 0.289, 4.8, 0.25, 8.8], "700 to 800": [6.3, 0.199, 2.2, 0.19, 8.4], "800 to 900": [5.6, 0.188, 1.5, 0.13, 10.1], "900 to 1000": [3.9, 0.148, 0.6, 0.09, 6.6], "1000 to 1100": [1.9, 0.087, 0.1, 0.05, 3.3], "1100 to 1200": [0.5, 0.054, 0.0, 0.02, 1.2], "1200 to 1300": [0.1, 0.023, 0.0, 0.02, 0.2]}}, "dielectric_response": {"method": "Perturbation theory in r²SCAN+rVV10 by our DFT code, on a shifted 2×2×2 mesh, with the ions' part from the harmonic modes at Γ. One soft mode can dominate that part in a cell, so these are medians over every cell.", "known_error": "These weren't themselves checked against measurements. In 356 oxide cells both constants were a median 2% above those of a method in VASP, whose static constant erred by about 25% against measured oxides. That one was 1.6 to 1.8 times too high for five of nine films with much La or Zr, and only 0.4 to 0.6 of the four highest measured constants, those of Nb₂O₅, SrTa₂O₆, LaLuO₃ and a bismuth borate.", "electronic_dielectric_constant": 4.96, "static_dielectric_constant": 18.1, "mean_born_charges_e": {"Hf": 4.79, "N": -2.95, "O": -2.46, "Si": 3.45}}, "run_times": ["r²SCAN+rVV10 relaxation, perturbation theory with a field and Allen–Feldman sums in our DFT code, 6 runs (98 to 103 atoms): 723 to 957 s each on 16 vCPUs (AMD EPYC)."]}